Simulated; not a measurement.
{"formula": "ZrTa2Ru", "space_group": "Immm", "property": "optical response and colour of a metal", "method": {"name": "r²SCAN", "program": "dft", "known_error": "In our tests on 21 metals, its reflectance near 633 nm missed the measured one by 4 percentage points in the median, but by 19 to 28 in copper, TiN and AuAl₂, and in an earlier test by 38 in VN."}, "notes": ["The spectrum is that of independent particles, without local fields or spin–orbit coupling. The free electrons' damping isn't calculated, but taken as 0.1 eV. The transitions between bands are smeared by 0.1 eV, and their lifetimes, which would smooth peaks and dips, are left out.", "A reflectance is a flat surface's at normal incidence, and the colour is that of its mirror reflection in daylight. They and ε are means over polarisations. The film is free-standing and has that mean ε, and the sunlight is AM1.5G. The sphere is far smaller than the wavelength, and a value for a range is a mean over photon energy.", "The lowest plasmon is taken as the first energy at which ε₁ rises through zero with an ε₂ under 2, or under 5 if that zero is sharp. The strongest peak of energy loss can lie far higher. Over 8 eV ε₁ often grazes zero, so the plasmon can be many eV wide, and another zero could have counted. Its energy hasn't been tested against measurement."], "structure": {"cell": {"a": 3.244, "b": 4.536, "c": 9.638}, "sites": [["Zr", "2a", 0, 0, 0], ["Ta", "4j", 0.5, 0, 0.2622], ["Ru", "2c", 0.5, 0.5, 0]], "relaxed_in": "r²SCAN", "starting_structure": "a calculated one from the Alexandria database"}, "values": {"unscreened_plasma_energy_of_free_electrons_eV": 5.4, "least_unscreened_plasma_energy_over_polarisations_eV": 4.06, "polarisation_of_plasmon_and_onset": "along b", "lowest_plasmon_eV": 20.56, "interband_onset_eV": null, "reflectance_percent": {"450 nm": 60, "550 nm": 60, "633 nm": 61, "650 nm": 61}, "permittivity_at_633_nm": {"ε1": 2.9, "ε2": 36}, "interband_ε2": {"0.5 eV": 25, "0.75 eV": 19, "1 eV": 28, "1.25 eV": 32, "1.5 eV": 34, "2 eV": 35, "3 eV": 20, "5 eV": 14}, "colour_CIELAB": {"L*": 82, "a*": 1, "b*": 0, "C*": 1}, "sunlight_absorbed_by_an_opaque_piece_percent": 39, "daylight_through_a_10_nm_film_percent": 14, "width_of_hyperbolic_range_eV": 0.0, "absorption_of_a_small_sphere_in_water_um2_per_um3": {"400 to 700 nm": 9.6, "700 to 1350 nm": 3.5}, "mean_interband_ε2_from_800_to_2500_nm": 27}, "ground_state": {"method": "r²SCAN", "program": "dft", "energy_above_hull_meV_per_atom": 68, "magnetic_order": "none"}, "notes_on_the_results": {"notes": ["The free electrons' plasma energy is 5.40 eV (5.8 along a, 6.1 along b and 4.1 along c). The plasmon is given for light polarised along b, where the crystal conducts best. That polarisation's ε₁ first rises through zero at 0.89 eV, but with an ε₂ of 31 that is too damped to count as a plasmon. The lowest zero that is sharp, or has little loss, is the plasmon at 20.56 eV.", "Up to 8 eV, the mean ε₂ of the transitions between bands has a local peak of 37 at 1.8 eV. For light polarised along b, the ε₂ of the transitions between bands is already over 1 at 0.3 eV, the lowest energy that is looked at, so no onset is given. A clear window, in which it stays under 1 just above the plasmon, is looked for only where the plasmon lies under 5 eV.", "At 633 nm, by axis, ε is −1.1 + 47i along a, −1.2 + 32i along b and 11 + 28i along c. Depending on the polarisation, it reflects 67% along a, 62% along b and 55% along c, a contrast of 12 points.", "The absorption of a small sphere of it in water has no strong, clear peak between 0.5 and 5 eV, but rises to 37 μm² per μm³ by 5 eV. The sphere's plasmon needs ε₁ near −3.5 and a small ε₂.", "From 1.83 eV to 2.77 eV, ε₁ is negative for one polarisation and positive for another, and that is the widest of several such stretches. But to count as hyperbolic it has to be larger in size than ε₂ in both, and no such range is 0.05 eV wide. Within that stretch it comes nearest at 2.16 eV, where ε is −9.5 + 33i along a, −0.44 + 27i along b and 11 + 29i along c."]}, "run_times": {"this_property": ["r²SCAN single point with independent-particle optics (4 atoms, 960 k-points, 480-point k-mesh for the optics, 70 bands, k·p interpolation between the k-points): 54 s on 4 vCPUs (AMD EPYC)."]}}